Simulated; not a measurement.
{"formula": "V6SiSb", "space_group": "Pm-3", "property": "relaxed structure and formation energy", "method": {"name": "r²SCAN", "program": "dft", "known_error": "On alloys and other crystals with few anions or none in our tests, it missed measured formation enthalpies by 0.05 eV per atom and volumes by 1.5% on average. Its competing phases and elements may have used any of our builds. Put on one zero, their energies agreed within 0.13 meV per atom in nine of ten, but about one magnetic run in fifty ended in another state."}, "notes": ["A learned potential took the relaxation's first steps, and DFT finished it. No distortion of lower symmetry was looked for, except any that an order of spins or orbitals brings, so the crystal may be unstable against one.", "The values with spin–orbit coupling rest on a further run, with no atom moved. All the others leave it out.", "The hull is built from a list of measured and predicted phases of these elements, in the same method. Most of those were relaxed by a learned potential and then loosely by DFT, which in a few left the potential's cell as it was.", "In our tests the cohesive energies of 22 transition metals missed by 0.4 eV per atom on average, and a compound carries its elements' errors in proportion.", "The states at the Fermi level are averaged over about 0.1 eV.", "The formation energy is relative to bcc V, diamond Si and rhombohedral Sb.", "Our list of phases has no other structure of this formula, so none was compared."], "values": {"formation_energy_eV_per_atom": -0.369, "energy_above_hull_meV_per_atom": 25, "cohesive_energy_eV_per_atom": 4.77, "band_gap_eV": 0.0, "states_at_fermi_level_per_eV_per_atom": 1.06, "unenhanced_sommerfeld_coefficient_mJ_per_K2_per_mol_of_atoms": 2.5, "density_g_per_cm3": 6.84, "volume_Å3_per_atom": 13.82, "magnetic_order": "none", "formation_energy_with_spin_orbit_eV_per_atom": -0.368, "band_gap_with_spin_orbit_eV": 0.0, "states_at_fermi_level_with_spin_orbit_per_eV_per_atom": 1.06, "dimensions_of_bonding": 3, "is_polar": false, "nearest_neighbours_Å": {"V–V": 2.27, "V–Si": 2.65, "V–Sb": 2.71}, "neighbours": {"V": "10 V (1 at 2.27, 1 at 2.53 and 8 at 2.94 Å), 2 Si at 2.65 Å and 2 Sb at 2.71 Å", "Si": "12 V at 2.65 Å [distorted icosahedron]", "Sb": "12 V at 2.71 Å [icosahedron]"}, "lowest_mixture_of_other_formulas": [{"formula": "V3Sb", "space_group": "Pm-3n", "share_of_atoms": 0.5, "formation_energy_eV_per_atom": -0.278, "structure_is_from": "the Materials Project"}, {"formula": "V3Si", "space_group": "Pm-3n", "share_of_atoms": 0.5, "formation_energy_eV_per_atom": -0.509, "structure_is_from": "the Materials Project"}], "energy_above_that_mixture_meV_per_atom": 25}, "structure": {"cell": {"a": 4.799}, "sites": [["V", "6f", 0.2365, 0, 0.5], ["Si", "1a", 0, 0, 0], ["Sb", "1b", 0.5, 0.5, 0.5]], "relaxed_in": "r²SCAN", "before_relaxation": {"source": "a calculated one, made by putting other elements into a structure from the Materials Project or the Crystallography Open Database and relaxing it with the learned potential PET-OMat", "space_group": "Pm-3", "cell": {"a": 4.827}, "sites": [["V", "6f", 0.2356, 0, 0.5], ["Si", "1a", 0, 0, 0], ["Sb", "1b", 0.5, 0.5, 0.5]]}}, "notes_on_the_results": {"notes": ["The relaxed crystal is itself among the listed phases, one from OQMD.", "No lower state came from starting with parallel or opposed spins. The first, coarse run had moments, which died in the relaxation."]}, "run_times": {"relaxation_and_ground_state": ["The learned potential PET-OMat, first guess at the structure, which DFT may not use (8 atoms): 9 s on 4 vCPUs (AMD EPYC).", "r²SCAN single point, 8 runs (8 atoms): from 6 s (432 k-points, light settings) to 25 s (432 k-points, spin-polarised, light settings) on 4 vCPUs (AMD EPYC), summing to 1.7 min.", "r²SCAN single point, 3 runs (16 atoms, spin-polarised, light settings): from 9 s (6×6×6 k-mesh) to 15 s (216 k-points) on 16 vCPUs (AMD EPYC), summing to 34 s.", "r²SCAN relaxation, 2 runs (8 atoms, 432 k-points, spin-polarised, 4 steps): 7 to 11 s each on 16 vCPUs (AMD EPYC).", "r²SCAN single point with band energies (8 atoms, 432 k-points, bands at 121 k-points): 14 s on 4 vCPUs (AMD EPYC).", "r²SCAN single point with density of states (8 atoms, 250 k-points, 2,000-point k-mesh for the density of states): 12 s on 4 vCPUs (AMD EPYC).", "r²SCAN+SOC single point with density of states (8 atoms, 250 k-points, 2,000-point k-mesh for the density of states): 13 s on 16 vCPUs (AMD EPYC).", "Together these used 26 vCPU-minutes."]}}